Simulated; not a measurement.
{"formula": "BaFeNiAs2", "space_group": "I-4m2", "property": "plasma frequency and Fermi velocity", "method": {"name": "r²SCAN", "program": "The DFT code and BoltzTraP2 26.3.1", "known_error": "In our tests on 28 metals, its plasma frequencies missed the measured ones by 13% in the median and were mostly too high, most of all in the magnets Fe and FeSn, at 1.7 and 2.6 times the measured."}, "notes": ["BoltzTraP2 interpolated the bands from 192 irreducible k-points. The sums over the Fermi surface are at 300 K, without spin–orbit coupling, averaged over magnetic domains. The plasma frequency is Drude's, unscreened. All electrons are taken to have one mean free path λ, which isn't calculated. Correlations that make electrons heavier are left out.", "These are the figures of the magnetic order that is given, and can change much with that order.", "The remaining notes are on the crystal's structure and ground state.", "r²SCAN can give a metal moments that are too large, or that the real one lacks, and can choose the wrong order."], "structure": {"cell": {"a": 4.053, "c": 12.54}, "sites": [["Ba", "2a", 0, 0, 0], ["Fe", "2c", 0, 0.5, 0.25], ["Ni", "2d", 0, 0.5, 0.75], ["As", "4e", 0, 0, 0.3486]], "relaxed_in": "r²SCAN", "starting_structure": "a calculated one from the Open Quantum Materials Database"}, "values": {"plasma_frequency_eV": 2.33, "rms_fermi_velocity_1e5_m_per_s": 2.64, "resistivity_times_mean_free_path_1e-16_ohm_m2": 25.6, "lowest_plasma_frequency_eV": 1.61, "highest_plasma_frequency_eV": 2.61, "resistivity_times_mean_free_path_along_best_axis_1e-16_ohm_m2": 20.2, "resistivity_times_mean_free_path_along_worst_axis_1e-16_ohm_m2": 54.4}, "ground_state": {"method": "r²SCAN", "program": "dft", "energy_above_hull_meV_per_atom": 0, "magnetic_order": "antiferromagnetic"}, "notes_on_the_results": {"notes": ["The plasma frequency is 2.61 eV in the ab plane and 1.61 along c, with a root mean square of 2.33. On their own k-mesh, these sums have 0.61 states per eV and atom at the Fermi level.", "The resistivity times λ is 20.2 × 10⁻¹⁶ Ω m² in the ab plane and 54.4 along c, with a harmonic mean of 25.6."]}, "run_times": {"this_property": ["r²SCAN single point with band energies, 3 runs (10 atoms, 480 k-points, spin-polarised): from 33 s (bands at 80 k-points) to 59 s (bands at 320 k-points) on 16 vCPUs (AMD EPYC), summing to 2.4 min.", "BoltzTraP2, band interpolation and Boltzmann transport, 2 runs (10 atoms, 10 bands): 3 s (80 irreducible k-points) and 4 s (192 irreducible k-points) on 4 vCPUs (Intel Xeon).", "Together these used 39 vCPU-minutes."]}}